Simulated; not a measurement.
{"material": "amorphous Zn₆₈In₃₂ oxide", "nominal_atomic_percent": {"In": 14.81, "O": 53.7, "Zn": 31.48}, "how_its_cells_were_made": "The learned potential PET-MAD-S 1.6 cooled 6 melts of about 99 atoms (starting temperature 2700 to 3300 K) at 59 to 73 K/ps, with its pressure corrected to DFT's, to 45% of their starting temperature, and then to 300 K in a few ps. VASP, in r²SCAN+rVV10 without spin, then relaxed each glass's atoms and volume at 0 K. Springs kept the hot anions from pairing. So fast a quench leaves more disorder than a real glass has, and the composition may really crystallise or unmix.", "cell": "Number 1 of 6. One cell's values scatter about the glass's.", "atoms_in_the_cell": {"In": 14, "O": 52, "Zn": 31}, "structure": {"method": "A learned potential's quench, last relaxed in r²SCAN+rVV10 by our DFT code.", "cubic_cell_side_angstrom": 10.695, "positions_angstrom": {"In": [[6.07, 5.23, 7.53], [4.6, 7.32, 2.49], [2.12, 9.92, 10.5], [0.01, 8.52, 8.51], [1.5, 1.96, 2.03], [9.35, 5.86, 6.05], [2.73, 9.97, 6.57], [7.33, 9.57, 3.38], [5.22, 1.51, 3.81], [2.29, 9.5, 3.33], [7.23, 10.11, 6.89], [8.07, 1.7, 1.86], [6.11, 2.63, 9.65], [1.68, 7.02, 5.5]], "O": [[1.13, 9.21, 5.06], [0.71, 10.62, 2.49], [0.02, 6.24, 1.78], [8.63, 0.65, 3.55], [6.15, 8.88, 8.31], [6.7, 3.01, 3.18], [0.34, 8.88, 10.64], [0.96, 2.36, 4.08], [4.6, 1.14, 10.19], [5.72, 5.42, 5.51], [4.25, 2.8, 5.16], [1.68, 2.3, 6.7], [1.25, 10.17, 8.11], [10.5, 7.55, 6.64], [8.73, 0.22, 0.5], [9.68, 1.8, 8.64], [3.57, 8.97, 9.39], [6.8, 0.96, 8.39], [2.59, 5.02, 5.83], [1.22, 6.74, 9.08], [8.84, 7.03, 9.95], [6.41, 0.84, 5.55], [9.79, 0.51, 5.95], [3.13, 7.95, 6.61], [2.39, 3.76, 9.04], [3.36, 9.51, 1.54], [3.43, 0.06, 4.65], [8.87, 9.5, 8.19], [6.17, 0.32, 2.35], [4.91, 3.43, 7.93], [8.69, 8.43, 2.23], [10.44, 4.45, 7.1], [8.16, 3.42, 5.89], [7.52, 3.0, 0.41], [5.78, 7.72, 0.83], [3.64, 1.87, 2.32], [10.26, 4.32, 10.14], [1.6, 1.29, 10.59], [7.89, 5.57, 1.43], [5.79, 8.24, 3.88], [8.16, 6.0, 4.35], [8.01, 8.95, 5.32], [7.43, 4.2, 8.74], [3.85, 0.72, 7.62], [4.62, 6.25, 8.78], [1.89, 4.14, 1.86], [5.01, 4.02, 0.28], [4.66, 5.22, 2.81], [7.59, 6.63, 7.04], [2.65, 7.33, 3.4], [10.16, 2.51, 1.57], [0.34, 5.67, 4.52]], "Zn": [[4.55, 0.36, 1.25], [4.13, 4.76, 4.65], [2.97, 7.32, 8.4], [9.93, 9.22, 5.68], [8.46, 0.38, 9.35], [5.03, 10.43, 8.88], [3.87, 4.74, 9.67], [6.41, 4.37, 1.7], [7.67, 7.45, 0.81], [0.3, 1.1, 7.39], [6.74, 7.18, 5.21], [1.57, 5.76, 2.9], [3.78, 3.78, 1.75], [2.93, 1.83, 9.18], [10.59, 4.36, 1.37], [7.09, 4.33, 4.53], [9.94, 9.73, 1.37], [7.82, 7.81, 8.54], [5.23, 1.87, 6.76], [8.87, 3.3, 7.71], [0.03, 6.89, 0.02], [10.42, 2.25, 10.33], [8.25, 1.66, 5.23], [10.53, 0.73, 4.11], [0.76, 4.83, 8.71], [5.17, 7.88, 9.77], [9.11, 6.49, 2.82], [8.37, 4.85, 10.33], [3.04, 3.68, 7.15], [2.55, 1.78, 5.03], [0.83, 3.86, 5.45]]}}, "density": {"method": "The volume that VASP's r²SCAN+rVV10 gave after the learned potential's quench.", "known_error": "It was 4% from the measured density (root mean square) in 45 oxide glasses and dense films.", "g_per_cm3": 6.06}, "thermal_conductivity": {"method": "Calculated by the harmonic theory of Allen and Feldman, in r²SCAN+rVV10 without spin, by our plane-wave PAW DFT code. That relaxed the cell's atoms again at its volume, to 0.003 eV/Å, and found its force constants by perturbation theory, at 500 eV and Γ. They were interpolated to 4×4×4 wavevectors, with the long-ranged forces of the Born charges. A mode's diffusivity sums its couplings to the others by the heat flux, and we gave that sum's delta function a Gaussian's standard deviation of 0.94 meV, which is four spacings of the lower half of the modes. The modes have Bose–Einstein statistics, and the structure is frozen at every temperature. Anharmonicity, the long free paths of sound waves, any electrons' heat and a film's interfaces are left out.", "known_error": "It usually reads low, and it failed its check on films. For about 55 bulk oxide glasses at room temperature, it gave a median 0.8 of the measured value, and 0.65 to 1.1 for eight in ten. About a quarter of those were measured as diffusivities, which we multiplied by our own heat capacities. For 19 oxide and nitride films the median was 0.8 too, but that range was 0.5 to 1.6, and it predicted the changes between one laboratory's films no better than assuming none. In–Zn and In–Ga–Zn oxides read 0.45 to 0.75, and no oxide of Hf or Zr could be checked. Other temperatures are nearly unchecked, and the cold values can be much lower still, as Si₃N₄'s was at 100 K.", "at_300_k_w_per_m_k": 0.786, "along_x_y_and_z_at_300_k_w_per_m_k": [0.759, 0.783, 0.817], "by_temperature_w_per_m_k": {"100 K": 0.466, "150 K": 0.598, "200 K": 0.687, "250 K": 0.746, "300 K": 0.786, "400 K": 0.834, "500 K": 0.859, "600 K": 0.874}}, "dielectric_response": {"method": "Perturbation theory in r²SCAN+rVV10 by our DFT code, on a shifted 2×2×2 mesh, with the ions' part from the harmonic modes at Γ. One soft mode can dominate that part in a cell.", "known_error": "These weren't themselves checked against measurements. In 356 oxide cells both constants were a median 2% above those of a method in VASP, whose static constant erred by about 25% against measured oxides. That one was 1.6 to 1.8 times too high for five of nine films with much La or Zr, and only 0.4 to 0.6 of the four highest measured constants, those of Nb₂O₅, SrTa₂O₆, LaLuO₃ and a bismuth borate.", "electronic_dielectric_constant": 4.46, "static_dielectric_constant": 16.4, "mean_born_charges_e": {"In": 3.2, "O": -2.11, "Zn": 2.1}}, "run_times": ["r²SCAN+rVV10 relaxation, perturbation theory with a field and Allen–Feldman sums in our DFT code (97 atoms): 754 s on 16 vCPUs (AMD EPYC)."]}